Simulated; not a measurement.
{"formula": "AgCuS", "space_group": "Cmcm", "property": "point defect", "of": {"defect": "P on S's site"}, "method": {"name": "r²SCAN supercell at one k-point, searched from several starting structures in PBEsol, corrected for its size, and set against HSE06's band edges", "program": "VASP 6.6.1, with our DFT code for the band edges and the permittivity, and pydefect 0.10.1 for the correction", "known_error": "Twenty-four acceptors' levels were 0.26 eV from measured ones on average, and mostly too deep; formation energies were 0.5 eV off for Schottky and Frenkel pairs, nearly all in halides, and a like calculation of neutral oxygen vacancies was 0.8 eV off."}, "notes": ["Charges from +1 to −1 were calculated, in a supercell of 48 atoms whose images lie 10.4 Å apart. There, at one mean-value k-point, away from Γ, VASP relaxed nine defect structures with PBEsol, and then, with r²SCAN, the best at each charge that the defect held. A relaxation stops, often at its first step in the second functional, once it is predicted to gain under 4 meV more in the first or 8 meV in the second, and that gain is counted. One that runs out of steps may have up to 50 meV left. The size correction (after Kumagai and Oba) uses a static permittivity of 11.0 to 13.0 by axis, from our DFT code's perturbation theory with r²SCAN. That functional gives this crystal a direct gap of only 0.43 eV, so the permittivity is a rough one, from a coarse k-mesh that avoids the points of high symmetry.", "Aligned by the mean electrostatic potential, HSE06's valence-band top lies 0.65 eV below r²SCAN's, and its conduction-band bottom 0.04 eV below r²SCAN's, whose gap is 0.42 eV with the supercell's settings. Unless it is said below, a deep level stays put while those edges move, so its depth changes by that edge's shift.", "Only the nearest neighbours are listed, so longer bonds may be left out.", "The remaining notes are on the crystal's structure and ground state.", "r²SCAN puts Cu's and Ag's filled d levels too high, so such a compound's gap is typically 0.6 to 1.1 eV too narrow, and can close."], "caution": "Some of these results are doubtful; see the notes after them.", "structure": {"cell": {"a": 3.93, "b": 6.767, "c": 8.273}, "sites": [["Ag", "4a", 0, 0, 0], ["Cu", "4c", 0, 0.4708, 0.25], ["S", "4c", 0, 0.8072, 0.25]], "relaxed_in": "r²SCAN", "starting_structure": "a measured one from the Crystallography Open Database"}, "values": {"host_band_gap_eV": 1.02, "stable_charges": [0, -1], "transition_levels": [{"charges": "0/-1", "above_valence_band_eV": 0.04, "below_conduction_band_eV": 0.98, "kind": "shallow acceptor"}], "formation_energy_with_fermi_level_at_valence_band_top_eV": {"0": 1.48, "-1": 1.53}, "formation_energy_with_fermi_level_in_mid_gap_eV": 1.01, "growth_for_these_energies": {"favours_the_defect": "most", "chemical_potentials_from_elements_at_0_K_eV": {"P": -0.8, "S": -0.42}, "in_equilibrium_with": ["the phases into which the crystal would decompose, in its place", "solid Cu₃S₂ (structure by analogy)", "solid CuS from our own calculations", "solid Cu₃PS₄ from the Materials Project"]}}, "ground_state": {"method": "r²SCAN", "program": "our DFT code", "energy_above_hull_meV_per_atom": 17, "magnetic_order": "none"}, "notes_on_the_results": {"notes": ["The level (0/−1) is shallow: no deeper state of its hole was found by a search that began in PBEsol, and a hydrogen-like model with a calculated band mass of 0.48 free-electron masses binds it by roughly 0.045 eV.", "At a charge of −1, it has 3 Cu at 2.24 to 2.27 Å and 4 Ag at 2.44 to 2.65 Å, where S had 3 Cu at 2.26 Å and 2 Ag at 2.45 Å, and 2 Ag atoms have moved 1.1 Å towards the defect's site.", "These energies put the crystal 17 meV per atom above its competing phases of other formulas, which is within the functional's error, so it is taken as level with them, which narrows the chemical potentials' range or fixes them.", "At a charge of −1 at least one starting structure didn't settle, or rearranged the whole cell, and is left out.", "With the Fermi level at the valence-band top, the formation energy is 2.41 eV at a charge of +1. By these runs that charge is never stable, and in a larger cell the defect may not keep it.", "Another form of this crystal is 1 meV per atom lower, so this one may be unstable to a distortion that this supercell can't hold.", "The remaining notes are on the crystal's structure and ground state.", "The crystal's relaxation began in space group Cmc2_1 with 6 atoms in the primitive cell, and ended within 0.03 Å of the higher symmetry of space group Cmcm."]}, "run_times": {"this_property": ["Our DFT code, r²SCAN single point, 2 runs (6 atoms): 13 s (108 k-points) and 27 s (384 k-points) on 4 vCPUs (Intel Xeon).", "Our DFT code, HSE06 single point with band energies (6 atoms, 144 k-points, bands at 4 k-points): 51 s on 16 vCPUs (Intel Xeon).", "Our DFT code, r²SCAN single point with band energies (6 atoms, 180 k-points, bands at 4 k-points): 16 s on 4 vCPUs (Intel Xeon).", "Our DFT code, r²SCAN DFPT permittivity and Born charges with their ground state (6 atoms, 108 k-points): 10 min on 4 vCPUs (Intel Xeon).", "Our DFT code, r²SCAN DFPT Γ-point phonons with their ground state (6 atoms, 108 k-points): 4.6 min on 16 vCPUs (Intel Xeon).", "pydefect, finite-size charge corrections, 8 runs: 2 to 3 s each on 4 vCPUs (AMD EPYC), summing to 19 s.", "Its runs, timed or not, include those on the perfect crystal, and any on an element, but not those behind its hull of competing phases."]}}